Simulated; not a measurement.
{"title": "Selective deposition: the packing of a layer of BuSH [butanethiol] on bare Rh(111)", "series": [{"series": "Selective deposition: a layer of BuSH [butanethiol] on each surface", "what_changes": "the surface"}, {"series": "Selective deposition: a layer of each inhibitor on bare Rh(111)", "what_changes": "the inhibitor"}], "layer": "a layer of C₄H₉S from BuSH, held by S–Rh bonds", "equation": "BuSH → C₄H₉S* + ½ H₂", "notation": "A star marks what is bound to the surface.", "method": {"slab": "The slab was cut from the bulk crystal, with 4 atomic layers. The lowest 2 are held at the bulk's places. For this record DFT relaxed all but the 32 held atoms of the slab's 64 (Rh₆₄), in a periodic cell of 10.71 by 10.71 Å at 120° (0.99 nm²) that is 27.5 Å high.", "dft": "Plane-wave PAW DFT, with a cutoff of 510 eV (around which the plane waves fade out), a 2×2 mesh of k-points shifted from Γ by 0.5 and 0.5 of a step, Gaussian smearing of 0.2 eV and a dipole correction. Each gas is one molecule in a box, at the same cutoff. Structures were converged on r²SCAN+rVV10's own forces, nearly always to 0.04 eV/Å, and to 0.1 unless a doubt says otherwise, by our optimiser, in which a learned potential only chooses the next point. Each energy is then a single point with a search for lower electronic states, magnetic ones included. That search keeps the slab's magnetic order. The values in optB88-vdW, rev-vdW-DF2 and RPBE are such single points on r²SCAN+rVV10's structures, and not those methods' own minima or saddles. RPBE has no dispersion term, so can put a state that dispersion binds, as it does a large adsorbed molecule, far too high.", "form": "Its form is the product of a first reaction on the clean face: scission of its S–H bond. Our rule on r²SCAN+rVV10's rates picked it as the likeliest to last, of the forms that were calculated. The hydrogen that it leaves on the face is taken to go as H₂, with no barrier calculated. The fragment may well go on to lose more, which this layer leaves out.", "search": "Molecules were added one at a time, from 789 starts in all, which the potential PET-MAD (PET-MAD-S 1.6, learned from r²SCAN without spin), with D3(BJ) added, relaxed and ranked. The molecules could change their sites, and evenly spaced starts were tried too. The best were also annealed from 450 K with a second learned potential. At each listed coverage DFT took a few steps from the best few of each search, and relaxed the lowest. A lower packing may exist.", "lower_forms": "In r²SCAN+rVV10, the search for a precursor's reactions on this layer found the layer with a hole 0.25 eV lower. DFT relaxed each such form, in which molecules or protons have moved. The energies below are the lowest forms', but the structures, their other properties and the run times are the first search's. RPBE wasn't run on all those forms, so some energies lack it."}, "known_errors": ["This method's transition states missed our check against measurements: r²SCAN+rVV10 put 18 of 19, mostly of small molecules on silicon and metals, lower against the gas than experiments do, and was off by 0.38 eV on average (76% of their mean size, or 3.7 decades in a rate at 250 °C), and rev-vdW-DF2 by 0.30 eV (59%). A second check judged r²SCAN+rVV10's mean errors by pass marks that we fixed beforehand. Its measurements are mostly of small molecules, and its desorptions mostly of weakly bound ones, near 200 K. The 55 free-energy barriers to desorption from metals were 22% off, mostly too high, which passes, but is no better than guessing one value for all (rev-vdW-DF2 was 30% off, mostly too low, and misses). Without Au and Ag r²SCAN+rVV10's error is 32%, which would miss. The 31 on bare oxides and graphite were 18% off, which passes (rev-vdW-DF2 was 29% off, and misses). The 20 prefactors of desorption were 1.5 decades off, mostly too high, which only just passes, but is no better than guessing one value for all. The 16 free-energy barriers to a first reaction on metals were 26% off, mostly too low, which misses (rev-vdW-DF2 was 26% off, mostly too low, and misses). The 14 free-energy barriers to a layer's decomposition on metals were 51% off, mostly too high, which misses, and is no better than guessing one value for all (rev-vdW-DF2 was 50% off, and misses). The worst was four times too high, in a perfect layer that left its fragments no free site, and 3 more layers gave no value. The 10 chances that a precursor reacts at a collision were 4.2 decades off, too high in 8, which misses, and is no better than guessing one value for all (rev-vdW-DF2 was 4.0 decades off, too high in 8, and misses). About half of those references are our estimates from the dose that saturates a face, whereas the calculation is for its best site. The 12 chances that H₂ or CH₄ reacts at a collision with a metal were 1.6 decades off, too high in 12, which passes (rev-vdW-DF2 was 1.0 decades off, too high in 10, and passes). The 43 full layers' densities were 27% off, which misses. On metals the outcome was right for 42 of 43 molecules that react on heating, and 18 of 27 that leave whole, which misses. Another 5 of its slowest cases hadn't ended. No rate was checked for a precursor of Mo, Ru or Hf, on a native oxide, or for any precursor on a layer.", "Of 30 random early layers that were searched again, twice as hard and from another seed, 28 (nine on conductors) were compared in r²SCAN+rVV10, as the other two had since been given another form. The full layer's count changed in 10 (36%), by one molecule in seven and by two in three, so its density is rough. At the same coverage the mean energy of adding moved by 0.05 eV on average (4% of its mean size), either way. The first molecule's moved by over 0.1 eV in five, and by 0.69 eV (32%) at most.", "In r²SCAN+rVV10 this slab is slightly lower with weak magnetic moments, which are probably an artefact of the functional.", "Every molecule takes one form, that of the first on the clean face, and counts only if it lies about as close to the face as that. Later reactions, such as further bonds to the face or cross-links, are left out, as are the barriers to adding each molecule. The cell holds a whole number of molecules, so the density comes in steps of 1.01 per nm². A real layer has disorder and gaps that so small a cell can't show.", "Energies are electronic ones, extrapolated to no smearing, with no zero-point, thermal or entropy terms and no spin–orbit coupling. They hold for this slab and coverage, and the slab's size wasn't varied for this case.", "These are calculated steps on ideal slabs, and no forecast of whether or where a film grows, even where the methods agree. A rule that we built on such steps called 22 of 50 published cases of selective deposition rightly (44%), where always saying “no selectivity” gets 25."], "coverages": {"about": "An energy of adding is the equation's, for each molecule that was added since the row before, and is negative where that is favourable. Heights are those of each molecule's top atom above the clean face's four highest heavy atoms. The hidden share and the widest opening (a circle's diameter) are of the molecules' van der Waals spheres, seen from straight above. The spacing is the mean distance to the nearest molecule's foot. Charges are Bader's, for each molecule's largest fragment. All but the energies are r²SCAN+rVV10's.", "in_order": [{"molecules": 0, "per_nm2": 0.0, "dipole_e_Å": 0.01, "cell's_moment_muB": 0.7, "work_function_eV": 5.24}, {"molecules": 1, "per_nm2": 1.0, "energy_of_adding_eV": {"r²SCAN+rVV10": -2.44, "rev-vdW-DF2": -2.2, "optB88-vdW": -2.16, "RPBE": -1.01}, "bonds_to_the_face": {"S–Rh": {"for_each_molecule": 3.0, "mean_Å": 2.27}}, "heights_Å": [5.1], "spacing_Å": 10.7, "hidden_share": 0.3, "widest_opening_Å": 6.4, "charge_e": -0.1, "dipole_e_Å": 0.56, "cell's_moment_muB": 2.4, "work_function_eV": 4.23}, {"molecules": 2, "per_nm2": 2.0, "bonds_to_the_face": {"S–Rh": {"for_each_molecule": 3.0, "mean_Å": 2.24}}, "heights_Å": [4.5, 4.6], "spacing_Å": 4.2, "hidden_share": 0.61, "widest_opening_Å": 4.0, "charge_e": -0.14, "dipole_e_Å": 0.89, "cell's_moment_muB": 4.5, "work_function_eV": 3.62}, {"molecules": 3, "per_nm2": 3.0, "bonds_to_the_face": {"S–Rh": {"for_each_molecule": 3.0, "mean_Å": 2.32}}, "heights_Å": [4.6, 5.0, 5.3], "spacing_Å": 4.2, "hidden_share": 0.9, "widest_opening_Å": 1.6, "charge_e": -0.17, "dipole_e_Å": 0.97, "cell's_moment_muB": 5.7, "work_function_eV": 3.48}, {"molecules": 4, "per_nm2": 4.0, "bonds_to_the_face": {"S–Rh": {"for_each_molecule": 2.0, "mean_Å": 2.27}}, "heights_Å": [6.0, 6.0, 6.0, 6.0], "spacing_Å": 5.4, "hidden_share": 0.95, "widest_opening_Å": 0.6, "charge_e": -0.17, "dipole_e_Å": 0.87, "cell's_moment_muB": 6.8, "work_function_eV": 3.66}, {"molecules": 5, "per_nm2": 5.0, "bonds_to_the_face": {"S–Rh": {"for_each_molecule": 2.4, "mean_Å": 2.32}}, "heights_Å": [6.2, 6.2, 7.1, 7.7, 8.0], "spacing_Å": 3.9, "hidden_share": 0.99, "widest_opening_Å": 0.6, "charge_e": -0.18, "dipole_e_Å": 1.04, "cell's_moment_muB": 7.2, "work_function_eV": 3.33}, {"molecules": 6, "per_nm2": 6.0, "bonds_to_the_face": {"S–Rh": {"for_each_molecule": 2.7, "mean_Å": 2.36}}, "heights_Å": [7.1, 7.1, 7.8, 7.8, 7.9, 7.9], "spacing_Å": 3.4, "hidden_share": 1.0, "widest_opening_Å": 0.2, "charge_e": -0.19, "dipole_e_Å": 1.15, "cell's_moment_muB": 7.6, "work_function_eV": 3.11}, {"molecules": 7, "per_nm2": 7.0, "is": "the full layer", "bonds_to_the_face": {"S–Rh": {"for_each_molecule": 2.9, "mean_Å": 2.4}}, "heights_Å": [7.9, 8.0, 8.0, 8.0, 8.0, 8.0, 8.1], "spacing_Å": 3.4, "hidden_share": 1.0, "widest_opening_Å": 0.1, "charge_e": -0.2, "dipole_e_Å": 1.19, "cell's_moment_muB": 7.4, "work_function_eV": 3.04}, {"molecules": 8, "per_nm2": 8.0, "is": "one more than the full layer", "bonds_to_the_face": {"S–Rh": {"for_each_molecule": 3.0, "mean_Å": 2.43}}, "heights_Å": [7.9, 8.0, 8.0, 8.0, 8.0, 8.0, 8.0, 8.1], "spacing_Å": 3.3, "hidden_share": 1.0, "widest_opening_Å": 0.0, "charge_e": -0.19, "dipole_e_Å": 1.22, "cell's_moment_muB": 6.9, "work_function_eV": 2.97}]}, "full_layer": {"criterion": "By our own criterion the layer is full once further molecules would each gain over 2.0 eV less than the first, on average. That is, roughly and within bounds of our own, how much more weakly a molecule could bind and still be taken up and stay at 200 °C.", "molecules": 7, "per_nm2": 7.0, "count_by_each_method_among_the_listed_coverages": {"r²SCAN+rVV10": 7, "rev-vdW-DF2": 7, "optB88-vdW": 7, "RPBE": 6}}, "values": [{"quantity": "the energy of adding the first molecule", "eV": {"r²SCAN+rVV10": -2.44, "rev-vdW-DF2": -2.2, "optB88-vdW": -2.16, "RPBE": -1.01}, "agreement": "The slab's 3 methods with dispersion agree on the sign, and span 0.28 eV, or 11% of r²SCAN+rVV10's value. RPBE, without dispersion, has the same sign as r²SCAN+rVV10."}, {"quantity": "the mean energy of adding a molecule, up to the full layer", "eV": {"r²SCAN+rVV10": -1.84, "rev-vdW-DF2": -1.64, "optB88-vdW": -1.72, "RPBE": 0.06}, "agreement": "The slab's 3 methods with dispersion agree on the sign, and span 0.20 eV, or 11% of r²SCAN+rVV10's value. RPBE, without dispersion, has the opposite sign to r²SCAN+rVV10."}], "notes": ["On a 3×3 mesh of k-points, r²SCAN+rVV10 moves the first molecule's energy by +0.00 eV (0%).", "On a 3×3 mesh of k-points, r²SCAN+rVV10 moves the full layer's mean energy by +0.00 eV (0%).", "In optB88-vdW the atoms' moments differ much from r²SCAN+rVV10's in the clean slab, the cell with 1 molecule, the cell with 2 molecules, the cell with 3 molecules, the cell with 4 molecules, the cell with 5 molecules, the cell with 6 molecules, the cell with 7 molecules, the cell with 8 molecules and the layer with a hole.", "In rev-vdW-DF2 the atoms' moments differ much from r²SCAN+rVV10's in the clean slab, the cell with 1 molecule, the cell with 2 molecules, the cell with 3 molecules, the cell with 4 molecules, the cell with 5 molecules, the cell with 6 molecules, the cell with 7 molecules, the cell with 8 molecules and the layer with a hole.", "In RPBE the atoms' moments differ much from r²SCAN+rVV10's in the clean slab, the cell with 1 molecule, the cell with 2 molecules, the cell with 3 molecules, the cell with 4 molecules, the cell with 5 molecules, the cell with 6 molecules, the cell with 7 molecules, the cell with 8 molecules and the layer with a hole."], "structure": {"about": "The full layer as r²SCAN+rVV10 relaxed it, in Å, without the hydrogens on carbon. The vacuum lies along +z.", "cell_in_the_plane": [[10.71, 0.0], [-5.36, 9.28]], "molecules": ["C -2.94 8.42 19.70; C -3.02 9.24 18.42; C -2.94 8.40 17.14; C -2.97 9.24 15.87; S -2.79 8.10 14.42", "C 0.85 7.47 19.64; C 0.55 8.23 18.36; C 0.80 7.42 17.09; C 0.41 8.14 15.81; S 1.00 7.12 14.38", "C 5.10 2.43 19.63; C 5.71 2.98 18.34; C 5.11 2.37 17.08; C 5.70 2.93 15.79; S 4.61 2.39 14.41", "C 1.41 3.46 19.60; C 1.89 3.97 18.24; C 1.35 3.18 17.06; C 1.84 3.70 15.72; S 1.31 2.61 14.29", "C 8.69 1.02 19.65; C 9.34 1.44 18.33; C 8.61 0.97 17.08; C 9.37 1.27 15.79; S 8.48 0.42 14.41", "C 4.54 6.38 19.62; C 4.40 7.17 18.32; C 4.56 6.32 17.07; C 4.36 7.07 15.77; S 4.24 5.82 14.42", "C 8.39 4.81 19.61; C 9.08 5.20 18.31; C 8.35 4.78 17.04; C 9.10 5.17 15.78; S 8.19 4.62 14.26"], "atoms_of_the_face_that_they_are_bonded_to": "Rh 0.00 6.18 12.55; Rh -1.39 8.53 12.61; Rh 2.62 1.56 12.57; Rh 1.32 3.89 12.48; Rh 2.74 6.17 12.63; Rh 1.31 8.47 12.53; Rh 5.37 1.50 12.53; Rh 4.05 3.80 12.57; Rh 5.36 6.21 12.53; Rh 4.03 8.54 12.60; Rh 8.02 1.54 12.52; Rh 6.69 3.83 12.49; Rh -2.70 6.14 12.53; Rh -4.03 8.51 12.57; Rh -0.03 1.56 12.50; Rh -1.34 3.87 12.51"}, "run_times": ["search for a layer's packing with the learned potential PET-MAD and D3(BJ), 8 runs (78 to 176 atoms): 386 to 754 s each on 32 vCPUs (AMD EPYC).", "r²SCAN+rVV10 relaxation, with the learned potential PET-MAD choosing the steps, 13 runs (64 to 162 atoms): 123 to 1,292 s each on 16 vCPUs (AMD EPYC, Intel Xeon).", "r²SCAN+rVV10 single point, with a search for lower electronic states, 21 runs (64 to 176 atoms): 307 to 4,904 s each on 16 vCPUs (AMD EPYC, Intel Xeon).", "anneals by molecular dynamics, and relaxations with a learned potential, and not DFT, 8 runs (78 to 176 atoms): 118 to 146 s each on one shared H100.", "r²SCAN+rVV10 start of a relaxation, with the learned potential PET-MAD choosing the steps, 40 runs (78 to 176 atoms): 58 to 637 s each on 16 vCPUs (AMD EPYC, Intel Xeon).", "r²SCAN+rVV10 relaxation of a molecule in the DFT code, with the learned potential PET-MAD choosing the steps, 2 runs (2 to 15 atoms): 13 to 36 s each on 8 vCPUs (AMD EPYC).", "r²SCAN+rVV10 single point of a molecule in the DFT code, with a search for lower electronic states, 2 runs (2 to 15 atoms): 14 to 39 s each on 8 vCPUs (AMD EPYC).", "search for a layer's weakest molecule with the learned potential PET-MAD and D3(BJ) (162 atoms): 99 s on 16 vCPUs (Intel Xeon).", "rev-vdW-DF2 single point, with a search for lower electronic states, 10 runs (64 to 176 atoms): 176 to 944 s each on 16 vCPUs (AMD EPYC, Intel Xeon).", "optB88-vdW single point, with a search for lower electronic states, 10 runs (64 to 176 atoms): 208 to 986 s each on 16 vCPUs (AMD EPYC, Intel Xeon).", "RPBE single point, with a search for lower electronic states, 10 runs (64 to 176 atoms): 159 to 561 s each on 16 vCPUs (AMD EPYC, Intel Xeon).", "rev-vdW-DF2 single point of a molecule in the DFT code, with a search for lower electronic states, 2 runs (2 to 15 atoms): 14 to 28 s each on 8 vCPUs (AMD EPYC).", "optB88-vdW single point of a molecule in the DFT code, with a search for lower electronic states, 2 runs (2 to 15 atoms): 14 to 29 s each on 8 vCPUs (AMD EPYC).", "RPBE single point of a molecule in the DFT code, with a search for lower electronic states, 2 runs (2 to 15 atoms): 7 to 17 s each on 8 vCPUs (AMD EPYC).", "r²SCAN+rVV10 single point, with a search for lower electronic states, 3 runs (64 to 162 atoms): 297 to 724 s each on 32 vCPUs (AMD EPYC, Intel Xeon)."]}